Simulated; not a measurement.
{"formula": "YCrTeO6", "space_group": "P-31c", "property": "dielectric response", "method": {"name": "r²SCAN+U (U = 1 eV on Cr) finite displacements for the vibrations and the Born charges, by forces and Berry phases, and HSE06 perturbation theory for the electronic permittivity, at 0 K, in its magnetic order and averaged over that order's domains", "program": "dft", "known_error": "In our tests of this method on magnetic insulators in which HSE06 gave a value, most of them with a U, the electronic permittivity was typically 5% from the measured one (12 crystals, whose mean errors reached 10%), and the static one typically 7% (15, many measured at room temperature, whose mean errors reached 21%)."}, "notes": ["The indices and the reflectance, at normal incidence, hold well below the gap and above the vibrations, and the polarisability is by Clausius and Mossotti's relation. A single permittivity is a mean over directions, and the single index and the reflectance follow from the mean electronic permittivity. The principal indices are listed lowest first, and the birefringence is their spread.", "Tensors have x along a and y in the plane of a and b, and a Born tensor is that of the atom at its site's listed position, with a row for each direction of the field.", "The listed frequencies are harmonic, at Γ and transverse, with each degenerate set given once. Stability away from Γ wasn't calculated.", "The values leave out spin–orbit coupling.", "The remaining notes are on the crystal's structure and ground state.", "In our tests on oxides, the gap in r²SCAN with a U missed measured ones by 0.5 eV on average, and was about as often too wide as too narrow.", "r²SCAN+U can choose the wrong magnetic order, or give one to a crystal that really has none."], "caution": "Some of these results are doubtful; see the notes after them.", "values": {"static_permittivity": 11.8, "electronic_permittivity": 3.79, "ionic_permittivity": 8.02, "refractive_index": 1.95, "principal_refractive_indices": [1.842, 1.996, 1.996], "birefringence": 0.154, "reflectance_below_the_gap": 0.103, "electronic_polarisability_Å3_per_formula_unit": 12.7, "static_permittivity_tensor": [[12.4, 0, 0], [0, 12.4, 0], [0, 0, 10.7]], "electronic_permittivity_tensor": [[3.98, 0, 0], [0, 3.98, 0], [0, 0, 3.39]], "born_charges_e": [{"site": "Y", "mean": 4.31, "tensor": [[4.02, -0.13, 0], [0.13, 4.02, 0], [0, 0, 4.88]]}, {"site": "Cr", "mean": 2.93, "tensor": [[3.41, 0, 0], [0, 3.41, 0], [0, 0, 1.98]]}, {"site": "Te", "mean": 5.05, "tensor": [[5.61, 0, 0], [0, 5.61, 0], [0, 0, 3.94]]}, {"site": "O", "mean": -2.05, "tensor": [[-2.31, -0.22, 0.39], [-0.13, -2.03, -0.6], [0.37, -0.71, -1.8]]}], "infrared_active_frequencies_cm-1": [143, 173, 175, 218, 226, 299, 335, 378, 473, 503, 529, 583, 611, 665], "permittivity_that_each_adds": [0.14, 1.49, 2.2, 0.05, 0.11, 0.23, 0.81, 0.0, 1.58, 0.44, 0.3, 0.15, 0.36, 0.16], "other_optical_frequencies_cm-1": [107, 145, 214, 236, 264, 323, 350, 352, 382, 384, 486, 510, 548, 587, 594, 604, 677, 716, 718, 743], "highest_polar_longitudinal_frequency_cm-1": 750}, "structure": {"cell": {"a": 5.121, "c": 9.728}, "sites": [["Y", "2b", 0, 0, 0], ["Cr", "2c", "1/3", "2/3", 0.25], ["Te", "2d", "2/3", "1/3", 0.25], ["O", "12i", 0.009, 0.3655, 0.6403]], "relaxed_in": "r²SCAN+U (U = 1 eV on Cr)", "starting_structure": "a calculated one from the Materials Project"}, "ground_state": {"method": "r²SCAN+U", "program": "dft", "energy_above_hull_meV_per_atom": 0, "magnetic_order": "antiferromagnetic"}, "notes_on_the_results": {"notes": ["Perturbation theory here doesn't take r²SCAN with spin, so the electronic permittivity is HSE06's, on the same structure. The field's k-mesh was a little too coarse. So HSE06's response is corrected by half of the change that PBEsol+U shows from that mesh to a converged one, since HSE06's electronic permittivity changed by about that share in our tests. Uncorrected, the mean electronic permittivity is 3.75.", "Of the 8.02 that the ions add to the mean permittivity, 2.20 comes from the vibration at 175 cm⁻¹ (kinetic energy 74% Y, 11% O and 11% Te), 1.58 from that at 473 cm⁻¹ (82% O and 16% Cr) and 1.49 from that at 173 cm⁻¹ (56% Y and 39% O). The lowest vibration that adds 0.1 or more is at 143 cm⁻¹ (97% Y), and adds 0.14. The polar vibrations' mean frequency, weighted by what each adds and taken over inverse squares, is 229 cm⁻¹.", "The lowest optical vibration's kinetic energy is 48% Te, 32% O and 19% Cr, and the highest one's 80% O and 12% Te.", "The structure's symmetry forbids piezoelectricity.", "For comparison, the crystal was relaxed again and calculated wholly in PBEsol, with a U of 2.8 eV on Cr. Its volume there is 0.5% smaller. That gives a mean electronic permittivity of 4.44 and a static one of 13.0, with the lowest vibration at 106 cm⁻¹. That relaxation, and any run in PBEsol with phonons or Berry phases, count in this record's times, but not in its values.", "The remaining notes are on the crystal's structure and ground state.", "Learned potentials relaxed some other structures of this formula and put them higher, and DFT didn't calculate them, so one may still be lower."]}, "run_times": {"this_property": ["r²SCAN+U finite-difference Γ-point phonons with their ground state (36 atoms, 24 k-points, spin-polarised): 26 min on 16 vCPUs (AMD EPYC).", "r²SCAN+U single point with Berry-phase polarisation, 28 runs (36 atoms, 45 k-points, spin-polarised): 2.6 to 8.7 min each on 16 vCPUs, summing to 1.7 h.", "HSE06 single point (36 atoms, 6 k-points, spin-polarised): 48 s on 16 vCPUs (AMD EPYC).", "HSE06 DFPT permittivity and Born charges with their ground state (36 atoms, 6 k-points, spin-polarised): 21 min on 32 vCPUs (AMD EPYC).", "PBEsol+U single point (36 atoms, 24 k-points, spin-polarised): 25 s on 4 vCPUs (AMD EPYC).", "PBEsol+U single point, 2 runs (36 atoms, 90 k-points, spin-polarised): 25 to 29 s each on 16 vCPUs (AMD EPYC).", "PBEsol+U single point with band energies, 6 runs (36 atoms, 90 k-points, spin-polarised): from 23 s (bands at 10 k-points) to 49 s (bands at 47 k-points) on 16 vCPUs (AMD EPYC), summing to 3.3 min.", "PBEsol+U DFPT permittivity and Born charges with their ground state, 2 runs (36 atoms, spin-polarised): 97 s (6 k-points) and 8.8 min (45 k-points, 96-point k-mesh for the field's response in a reduced basis) on 16 vCPUs (AMD EPYC).", "PBEsol+U relaxation (36 atoms, 24 k-points, spin-polarised, 5 steps): 14 s on 16 vCPUs (Intel Xeon).", "PBEsol+U DFPT Γ-point phonons, permittivity and Born charges with their ground state (36 atoms, 45 k-points, 96-point k-mesh for the field's response in a reduced basis, spin-polarised): 71 min on 16 vCPUs (AMD EPYC).", "Together these used 69 vCPU-hours."]}}